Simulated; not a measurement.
{"formula": "La3YO", "space_group": "Pm-3m", "property": "relaxed structure and formation energy", "method": {"name": "r²SCAN+rVV10", "program": "dft", "known_error": "On compounds with a large volume per atom in our tests, it missed measured formation enthalpies by 0.06 eV per atom and volumes by 1.7% on average. Its competing phases and elements may have used one too. Put on one zero, their energies agreed within 0.13 meV per atom in nine of ten, but about one magnetic run in fifty ended in another state."}, "notes": ["A learned potential took the relaxation's first steps, and DFT finished it. No distortion of lower symmetry was looked for, except any that an order of spins or orbitals brings, so the crystal may be unstable against one.", "The hull is built from a list of measured and predicted phases of these elements, in the same method. Most of those were relaxed by a learned potential and then loosely by DFT, which in a few left the potential's cell as it was.", "In our tests the cohesive energies of 22 transition metals missed by 0.4 eV per atom on average, and a compound carries its elements' errors in proportion.", "The states at the Fermi level are averaged over about 0.1 eV.", "Our list of phases has no other structure of this formula, so none was compared."], "values": {"formation_energy_eV_per_atom": -1.251, "energy_above_hull_meV_per_atom": 56, "cohesive_energy_eV_per_atom": 5.23, "band_gap_eV": 0.0, "states_at_fermi_level_per_eV_per_atom": 0.72, "unenhanced_sommerfeld_coefficient_mJ_per_K2_per_mol_of_atoms": 1.7, "density_g_per_cm3": 6.29, "volume_Å3_per_atom": 27.55, "magnetic_order": "none", "list_of_orders": [{"order": "parallel spins", "energy_meV_per_magnetic_atom": -1.4}, {"order": "no moments", "energy_meV_per_magnetic_atom": 0}], "dimensions_of_bonding": 3, "is_polar": false, "nearest_neighbours_Å": {"La–O": 2.58, "La–Y": 3.65}, "neighbours": {"La": "2 O at 2.58 Å (180° apart), 8 La at 3.65 Å and 4 Y at 3.65 Å", "Y": "12 La at 3.65 Å [cuboctahedron]", "O": "6 La at 2.58 Å [OLa₆ octahedron]"}, "lowest_mixture_of_other_formulas": [{"formula": "La", "share_of_atoms": 0.6}, {"formula": "Y2O3", "space_group": "Ia-3", "share_of_atoms": 0.333, "formation_energy_eV_per_atom": -3.922, "structure_is_from": "the Materials Project"}, {"formula": "Y", "share_of_atoms": 0.067}], "energy_above_that_mixture_meV_per_atom": 56}, "structure": {"cell": {"a": 5.165}, "sites": [["La", "3c", 0, 0.5, 0.5], ["Y", "1a", 0, 0, 0], ["O", "1b", 0.5, 0.5, 0.5]], "relaxed_in": "r²SCAN+rVV10", "before_relaxation": {"source": "a calculated one from the Alexandria database", "space_group": "Pm-3m", "cell": {"a": 5.186}, "sites": [["La", "3c", 0, 0.5, 0.5], ["Y", "1a", 0, 0, 0], ["O", "1b", 0.5, 0.5, 0.5]]}}, "notes_on_the_results": {"notes": ["The formation energy is relative to double hcp La, hcp Y (ferromagnetic in r²SCAN+rVV10, unlike the real metal; the moments lower it by about 40 meV per atom) and O₂ molecules.", "This is the lowest state found from six collinear starts. The list's distances and energies, per Y, are from rougher runs with fewer k-points, on the structure relaxed from parallel spins. With the two compared states relaxed and with the full k-points, the lowest of them loses its moments."]}, "run_times": {"relaxation_and_ground_state": ["The learned potential PET-MAD, first guess at the structure, which DFT may not use (5 atoms): 13 s on 4 vCPUs (AMD EPYC).", "r²SCAN+rVV10 single point, 11 runs: from 6 s (5 atoms, 256 k-points, spin-polarised, light settings) to 21 s (10 atoms, 128 k-points, spin-polarised, light settings) on 4 vCPUs (AMD EPYC), summing to 2.0 min.", "r²SCAN+rVV10 relaxation (5 atoms, 7×7×7 k-mesh, 4 steps): 9 s on 4 vCPUs (AMD EPYC).", "r²SCAN+rVV10 single point with band energies (5 atoms, 500 k-points, bands at 78 k-points): 10 s on 4 vCPUs (AMD EPYC).", "Together these used 10 vCPU-minutes."]}}